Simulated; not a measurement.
{"formula": "ZnAl2O4", "space_group": "Fd-3m", "property": "elastic stiffness", "method": {"name": "r²SCAN, from the stresses under strains of about 1% with the atoms relaxed, at 0 K", "program": "dft", "known_error": "In our tests of r²SCAN on semiconductors and insulators without moments, the bulk modulus was typically 6% from the measured one (167 crystals), and the shear modulus 4%, mostly too high (57)."}, "notes": ["The constants are the independent ones, in Voigt's notation.", "The first three moduli are a polycrystal's, as Hill's means of Reuss's and Voigt's bounds, and they give the sound speeds and the Debye temperature. The hydrostatic bulk modulus is a single crystal's, in the limit of zero pressure. The minimum conductivity is Cahill's estimate of what vibrations alone would carry in the same solid fully disordered, at high temperature, and isn't the crystal's.", "An elastically stable crystal can still have unstable vibrations.", "The remaining notes are on the crystal's structure and ground state.", "The gap in r²SCAN is typically 20 to 30% too narrow, by our tests."], "values": {"bulk_modulus_GPa": 213, "shear_modulus_GPa": 110, "young_modulus_GPa": 281, "poisson_ratio": 0.28, "elastically_stable": true, "elastic_constants_GPa": {"C11": 306, "C12": 166, "C44": 149}, "density_g_per_cm3": 4.62, "hydrostatic_bulk_modulus_GPa": 213, "bulk_modulus_bounds_GPa": [213, 213], "shear_modulus_bounds_GPa": [102, 117], "universal_anisotropy_index": 0.73, "bulk_over_shear_modulus": 1.93, "young_moduli_along_x_y_z_GPa": [189, 189, 189], "linear_compressibilities_along_x_y_z_per_TPa": [1.57, 1.57, 1.57], "longitudinal_sound_speed_km_per_s": 8.82, "transverse_sound_speed_km_per_s": 4.88, "mean_sound_speed_km_per_s": 5.44, "debye_temperature_K": 766, "minimum_lattice_thermal_conductivity_W_per_m_K": 2.3}, "measured": ["The measured bulk modulus is 211 GPa, on a dense polycrystal (Kim et al., Journal of the Ceramic Society of Japan, 2014).", "The measured isotropic Young's modulus is 282 GPa, on a dense polycrystal (Kim et al., Journal of the Ceramic Society of Japan, 2014).", "The measured hardness is 11.6 GPa, a Vickers hardness, by indentation, on a transparent hot-pressed ceramic (Belyaev et al., Ceramics International, 2019).", "Crystals usually soften as they warm, so a modulus that is measured at room temperature tends to lie below the true one at 0 K.", "A hardness depends on the load, and on the sample's defects and grain size.", "Measured: C11 295 GPa (spinel, single crystal, 298 K, Brillouin scattering).", "Measured: C12 163 GPa (spinel, single crystal, 298 K, Brillouin scattering).", "Measured: C44 139 GPa (spinel, single crystal, 298 K, Brillouin scattering).", "Measured: Young's modulus 230 GPa (ceramic).", "Measured: Young's modulus 242 GPa (spinel, ceramic, fully dense).", "Measured: bulk modulus 208.5 GPa (gahnite, adiabatic, Brillouin scattering).", "Measured: bulk modulus 201.7 GPa.", "Measured: density 4.58 g/cm³ (293 K).", "Measured: density 4.5 g/cm³.", "Measured: density 4.58 g/cm³ (spinel, specific gravity).", "Measured: shear modulus 95.1 GPa (gahnite, Voigt-Reuss-Hill average, Brillouin scattering)."], "structure": {"origin_choice": 2, "cell": {"a": 8.079}, "sites": [["Zn", "8a", 0.125, 0.125, 0.125], ["Al", "16d", 0.5, 0.5, 0.5], ["O", "32e", 0.2641, 0.2641, 0.2641]], "relaxed_in": "r²SCAN", "starting_structure": "a measured one from the Crystallography Open Database"}, "ground_state": {"method": "r²SCAN", "program": "dft", "energy_above_hull_meV_per_atom": 0, "magnetic_order": "none"}, "run_times": {"this_property": ["r²SCAN relaxation in a fixed cell for the elastic constants, 3 runs (14 atoms, 5×5×5 k-mesh): from 9 s (1 step) to 42 s (5 steps) on 4 vCPUs (AMD EPYC), summing to 92 s."]}}